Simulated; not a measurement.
{"formula": "La7GaBi2N2", "space_group": "I4/mmm", "property": "surface energy and work function", "of": {"face": "(0 0 1)", "termination": "La, with Bi at 0.25 Å beneath it as cut"}, "method": {"name": "r²SCAN+rVV10 on a slab", "program": "dft", "known_error": "In our r²SCAN tests, work functions were 0.2 eV too low on average and up to 0.7 (37 faces of 16 crystals), and five elements' mean surface energies within 21% of measurement; compounds' are untested."}, "notes": ["The surface stress is rough: in our test on one face of a metal, it went from 0.8 to 1.9 N/m with the mesh and the thickness.", "The cut breaks 8.0 La–Bi (3.41 Å) bonds per nm², for the two new faces together.", "The slab is bare and stoichiometric. A learned potential (PET-OMat) chose its cut and starting positions, from which r²SCAN+rVV10 relaxed it. A reconstruction may have been missed, and no other thickness was tried.", "The values leave out spin–orbit coupling."], "values": {"surface_energy_J_per_m2": 0.53, "work_function_eV": 2.64, "tensile_surface_stress_averaged_over_directions_N_per_m": 0.3, "outer_atoms_move_out_from_slab_middle_A": {"La": -0.09}}, "structure": {"cell": {"a": 5.013, "c": 26.811}, "sites": [["La", "2a", 0, 0, 0], ["La", "4e", 0, 0, 0.1909], ["La", "8g", 0, 0.5, 0.0881], ["Ga", "2b", 0, 0, 0.5], ["Bi", "4e", 0, 0, 0.3182], ["N", "4e", 0, 0, 0.0998]], "relaxed_in": "r²SCAN+rVV10", "starting_structure": "a calculated one from the Alexandria database", "slab": {"atoms": 12, "thickness_A": 13.4, "surface_cell": {"a": 5.01, "b": 5.01, "gamma": 90.0}}}, "ground_state": {"method": "r²SCAN+rVV10", "program": "dft", "energy_above_hull_meV_per_atom": 19, "magnetic_order": "none"}, "run_times": {"this_property": ["The learned potential PET-OMat, first guess at the structure, which DFT may not use (12 atoms): 12 s on 4 vCPUs (AMD EPYC).", "The learned potential PET-OMat, screening and relaxations of candidate slabs, 4 runs: from 67 s (at most 96 atoms, 1 face) to 5.0 min (at most 96 atoms, 13 faces) on 16 vCPUs, summing to 10 min.", "r²SCAN+rVV10 relaxation in a fixed cell, 6 runs (cell with vacuum): from 16 s (12 atoms, 64 k-points, 4 steps) to 6.9 min (72 atoms, 12 k-points, 7 steps) on 16 vCPUs, summing to 25 min.", "r²SCAN+rVV10 single point (12 atoms, 121 k-points, cell with vacuum): 40 s on 4 vCPUs (Intel Xeon).", "r²SCAN+rVV10 single point, 10 runs: from 21 s (12 atoms, 605 k-points) to 9.6 min (72 atoms, 24 k-points, cell with vacuum) on 16 vCPUs, summing to 38 min.", "Together these used 20 vCPU-hours.", "These runs were for 6 cuts of its faces together."]}}